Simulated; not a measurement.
{"formula": "Sr12Ti8O27", "space_group": "P-1", "property": "band gap and magnetic moments under pressure", "method": {"name": "r²SCAN+U (U = 1.4 eV on Ti), from cells of slightly less and more volume with the shape and atoms relaxed, at 0 K", "program": "dft", "known_error": "In our tests of r²SCAN on nine mostly stiff crystals without moments, the gap's dE/d ln V was on average 1.0 eV from the measured one and its dE/dP 7 meV per GPa, though a soft crystal's error per GPa can be many times that, and those tests say nothing of a magnet's slopes."}, "notes": ["The remaining notes are on the crystal's structure and ground state.", "r²SCAN+U can choose the wrong magnetic order, or give one to a crystal that really has none.", "A U can give moments to a compound with one d electron that really has none, as it does the metal SrVO₃, and VO₂, whose ions really pair."], "caution": "The crystal's structure or ground state is in some doubt; see the notes after the results.", "structure": {"cell": {"a": 7.874, "b": 8.79, "c": 10.513, "alpha": 94.76, "beta": 100.78, "gamma": 116.6}, "sites": [["Sr", "2i", 0.022, 0.3489, 0.3673], ["Sr", "2i", 0.1119, 0.7424, 0.9993], ["Sr", "2i", 0.2335, 0.163, 0.6321], ["Sr", "2i", 0.2522, 0.8357, 0.3612], ["Sr", "2i", 0.369, 0.2565, 0.9998], ["Sr", "2i", 0.4926, 0.6558, 0.6335], ["Ti", "2i", 0.0712, 0.0484, 0.1927], ["Ti", "2i", 0.1792, 0.4531, 0.8062], ["Ti", "2i", 0.3237, 0.5491, 0.1941], ["Ti", "2i", 0.4175, 0.9453, 0.7826], ["O", "1a", 0, 0, 0], ["O", "2i", 0.0567, 0.209, 0.8056], ["O", "2i", 0.072, 0.5481, 0.1933], ["O", "2i", 0.113, 0.4153, 0.6124], ["O", "2i", 0.1426, 0.0978, 0.3877], ["O", "2i", 0.1951, 0.955, 0.8203], ["O", "2i", 0.201, 0.3058, 0.1942], ["O", "2i", 0.2483, 0.4981, 0.0001], ["O", "2i", 0.3121, 0.7127, 0.8199], ["O", "2i", 0.3299, 0.0454, 0.1834], ["O", "2i", 0.348, 0.8999, 0.6042], ["O", "2i", 0.4017, 0.6068, 0.388], ["O", "2i", 0.4286, 0.4525, 0.8083], ["O", "2i", 0.4462, 0.8028, 0.1815]], "relaxed_in": "r²SCAN+U (U = 1.4 eV on Ti)", "starting_structure": "a guess, made by putting other elements into another crystal's structure, and relaxing or resizing it with learned potentials"}, "values": {"gap_slope_with_pressure_meV_per_GPa": -27.2, "gap_slope_with_log_volume_eV": 3.7, "least_direct_gap_slope_with_log_volume_eV": null, "log_moment_slope_with_log_volume": null, "hydrostatic_bulk_modulus_GPa": 136}, "ground_state": {"method": "r²SCAN+U", "program": "dft", "energy_above_hull_meV_per_atom": 7, "band_gap_eV": 0.32, "magnetic_order": "antiferromagnetic"}, "notes_on_the_results": {"notes": ["With 1% less and more volume (steps of 0.01 in ln V), and the shape and atoms relaxed, in the same magnetic order, the pressure changes by +1.39 and −1.33 GPa, which is a bulk modulus of 136 GPa. Each 1% of volume changes a by 0.32%, b by 0.34% and c by 0.33%, and the angles too.", "The r²SCAN+U gap changes by −37 meV when squeezed and by +37 meV when stretched, so dE/d ln V is 3.70 eV and dE/dP is −27.2 meV per GPa.", "The least direct gap is given no slope, since the cell folds the bands of a smaller one.", "The moments are too weak for a slope, at 0.043 μB per atom. From the squeezed cell to the stretched one, the integral of the spin density's size is 0.042, 0.043 and 0.043 μB per atom.", "The remaining notes are on the crystal's structure and ground state.", "The lowest calculated mixture of competing phases rests on the fitted energy of Ti, with which that metal's compounds are usually off by 0.1 eV for each of its atoms, and seldom by over 0.3. Alloys and other metal-rich compounds of Ti are left out in r²SCAN+U, and one of them might lower the mixture."]}, "run_times": {"this_property": ["r²SCAN+U relaxation in a fixed cell, 9 runs (94 atoms, 40 k-points, spin-polarised): from 4.9 min (2 steps) to 12 min (7 steps) on 16 vCPUs (AMD EPYC), summing to 77 min.", "r²SCAN+U single point with band energies, 3 runs (94 atoms, 40 k-points, bands at 41 k-points, spin-polarised): 2.8 to 5.8 min each on 16 vCPUs (AMD EPYC), summing to 13 min.", "Together these used 24 vCPU-hours."]}}